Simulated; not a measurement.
{"formula": "Bi3RhO7", "space_group": "C222_1", "property": "surface energy and work function", "of": {"face": "(1 1 0)", "terminations": ["half a plane of O, with 2 O at 0.23 Å and 2 Bi at 0.92 Å beneath it as cut", "half a plane of O, with 3 O at 1.55 Å beneath it as cut"]}, "method": {"name": "r²SCAN on a slab", "program": "dft", "known_error": "In our r²SCAN tests, work functions were 0.2 eV too low on average and up to 0.7 (37 faces of 16 crystals), and five elements' mean surface energies within 21% of measurement; compounds' are untested."}, "notes": ["The surface stress is rough: in our test on one face of a metal, it went from 0.8 to 1.9 N/m with the mesh and the thickness.", "The cut leaves half of one plane on each side, and a face that ends in a whole plane can have very different values.", "The cut breaks 12.3 Bi–O (2.23 to 2.53 Å) and 2.1 Rh–O (2.02 Å) bonds per nm², besides 4.1 Bi–O (2.96 Å) contacts, for the two new faces together.", "The slab's two sides differ, so its energy and stress are their means, and any pair of numbers is in the order of the terminations.", "The slab is bare and stoichiometric. A learned potential (PET-OMat) chose its cut and starting positions, from which r²SCAN relaxed it, with its middle held. A reconstruction may have been missed, and no other thickness was tried.", "The values leave out spin–orbit coupling."], "structure": {"cell": {"a": 7.725, "b": 10.521, "c": 7.452}, "sites": [["Bi", "4a", 0.0268, 0, 0], ["Bi", "8c", 0.233, 0.2676, 0.7556], ["Rh", "4a", 0.4998, 0, 0], ["O", "4b", 0, 0.14, 0.25], ["O", "4b", 0, 0.5638, 0.25], ["O", "4b", 0, 0.8578, 0.25], ["O", "8c", 0.1876, 0.3721, 0.0326], ["O", "8c", 0.1991, 0.3775, 0.4696]], "relaxed_in": "r²SCAN", "starting_structure": "a calculated one from the Alexandria database", "slab": {"atoms": 44, "thickness_A": 12.5, "surface_cell": {"a": 6.53, "b": 7.45, "gamma": 90.0}}}, "values": {"mean_surface_energy_J_per_m2": 0.68, "work_function_eV": [5.37, 5.51], "mean_tensile_surface_stress_averaged_over_directions_N_per_m": 0.3, "outer_atoms_move_out_from_slab_middle_A": [{"O": -0.03}, {"O": -0.46}]}, "ground_state": {"method": "r²SCAN", "program": "dft", "energy_above_hull_meV_per_atom": 44, "magnetic_order": "none"}, "notes_on_the_results": {"notes": ["Another cut of this face gives 0.66 J/m², as the mean of its two sides.", "Another cut of this face gives 0.71 J/m²."]}, "run_times": {"this_property": ["The learned potential PET-OMat, first guess at the structure, which DFT may not use (22 atoms): 9 s on 4 vCPUs (AMD EPYC).", "The learned potential PET-OMat, screening and relaxations of candidate slabs, 4 runs: from 2.7 min (at most 200 atoms, 1 face) to 7.8 min (at most 112 atoms, 13 faces) on 16 vCPUs, summing to 18 min.", "r²SCAN relaxation in a fixed cell, 6 runs (cell with vacuum): from 33 s (44 atoms, 30 k-points, 7 steps) to 6.3 min (66 atoms, 24 k-points, 7 steps) on 16 vCPUs, summing to 20 min.", "r²SCAN single point, 9 runs: from 57 s (44 atoms, 72 k-points, cell with vacuum) to 7.3 min (66 atoms, 54 k-points, cell with vacuum) on 16 vCPUs, summing to 25 min.", "Together these used 17 vCPU-hours.", "These runs were for 6 cuts of its faces together."]}}